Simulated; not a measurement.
{"reaction": "Co(CO)2(NO)(OH2) → Co(CO)(NO)(OH2) + CO", "what": "Loss of CO from aquadicarbonyl(nitrosyl)cobalt as a neutral molecule, in the gas", "ligands": {"CO": "carbonyl", "NO": "nitrosyl", "OH2": "aqua"}, "about": "Each species is calculated as one uncharged molecule in vacuum, in its lowest form found, whatever its form in a real solid, liquid or vapour. Molecules are chosen to fill series, and some have never been made.", "series": ["Loss of CO from Co(CO)2(NO)Z (Z neutral) as a neutral molecule, in the gas"], "method": {"program": "The DFT code, in Gaussian basis sets, with all electrons and scalar relativity (X2C).", "structures": "Shapes, conformers and spins were searched with the learned potential OrbMol-v2. The lowest few of each spin were then relaxed in PBE0-D3(BJ), which also gave the harmonic vibrations. That used x2c-TZVPPall on C and H, and the energies' basis on other atoms.", "energies": "Single points on those structures, each with a search for lower electronic states, in x2c-TZVPPall (quadruple zeta from K on) with added diffuse functions, and with no counterpoise correction. Open shells are unrestricted, and so is a singlet where that lowers it. Each species has the spin that is lowest in ωB97M-V, which is the main method. ωB97M(2) is a double hybrid. Its second-order term can fail badly for a partly filled d shell, above all in the first row.", "thermal_terms": "An ideal gas at 1 bar, of rigid rotors with PBE0-D3(BJ)'s unscaled harmonic vibrations. The entropy of modes under about 100 cm⁻¹ is damped by Grimme's formula. Only one conformer counts, so entropies and free energies of floppy molecules are rough. All the methods share these terms, and the spin–orbit shift.", "charges_and_bond_orders": "Intrinsic charges and spin populations come from the DFT code's own form of intrinsic atomic orbitals, and bond orders are Wiberg–Mayer indices in similar orbitals.", "spin_orbit_coupling": "Only degenerate radicals' first-order lowering is counted, from their PBE0 orbitals, or for a free atom from the DFT code's built-in PBE atom."}, "check_against_measurements": "On 25 measured binding enthalpies of neutral ligands (mostly CO on transition metals, and amines and ethers on group 13), ωB97M-V is off by a mean of 13 kJ/mol (12%), and misses the marks that were set beforehand. Its changes between like molecules are 52% off, and 23 of the 27 clear ones have the right sign. The other methods' mean errors are PBE0-D3(BJ) 14% (a miss), r²SCAN-D4 17% (a miss), ωB97M(2) 27% (a miss), CCSD(T) 9.9% on 18. CCSD(T)'s leaves out 2 cases with a free Cu atom or opposed spins, withheld by a rule made after this check showed that such values can be far off.", "check_of_the_search": "Of 139 random reactions that were searched again, with 2.5 times the effort and other random starts, 0 of 263 species and 2 of 32 saddles came out over 4 kJ/mol lower. The largest fall in a barrier was 41 kJ/mol (13%). The reaction enthalpies moved by a mean of 0.1 kJ/mol (0.04%). That leaves out 1 whose repeat hadn't ended.", "doubts": ["Some of these results are doubtful; see the notes after them."], "products_less_reactants": {"enthalpy_at_298_K_kJ_per_mol": {"ωB97M-V": 97.3, "PBE0-D3(BJ)": 120.8, "r²SCAN-D4": 159.1, "ωB97M(2)": 165.6}, "agreement": "The 4 values agree on its sign. They span 68 kJ/mol, or 70% of ωB97M-V's.", "no_value": {"CCSD(T)": "A species has opposed spins, which this run wasn't set up to hold."}, "its_parts_kJ_per_mol": {"ωB97M-V electronic energy": 103.5, "spin–orbit shift": 0.0, "PBE0-D3(BJ) zero-point energy": -8.4, "heating to 298 K": 2.1}, "PBE0-D3(BJ)_entropy_at_298_K_J_per_mol_K": 153, "ωB97M-V_Gibbs_energy_at_1_bar_kJ_per_mol": {"298 K": 52, "500 K": 19, "700 K": -14}, "D3(BJ)_dispersion's_part_of_PBE0's_value_kJ_per_mol": 6.7}, "the_broken_bond_in_PBE0-D3(BJ)": {"ligand": "CO", "distances_Å": {"Co–C": 1.804}, "bond_order": 0.75, "relaxed_force_constant_N_per_m": 225, "ligand's_intrinsic_charge_e": -0.2, "ligand's_Bader_charge_e": -0.2, "electronic_energy_to_part_the_unrelaxed_fragments_kJ_per_mol": 169, "their_relaxation_afterwards_kJ_per_mol": {"the rest": -41, "the ligand": -1}}, "ceilings_on_the_rate": {"method": "A rough ceiling, as no path was searched: the equilibrium constant, times the rate at which the two products would rejoin if every collision of hard spheres 5 Å across did so, and at most kT/h. A barrier to rejoining, a change of spin or the need to line up makes the real rate lower, perhaps by powers of ten. It's the forward rate alone, in the high-pressure limit, so a small molecule at a reactor's pressure can be far slower, and a surface far faster. The rates aren't checked against measurements, and an error of 10 kJ/mol changes one 8-fold at 300 °C. The methods share their entropies, whose error can be tenfold too, and isn't in the spread.", "200 °C": {"log10_of_the_rate_per_s": {"ωB97M-V": 7.3, "PBE0-D3(BJ)": 4.7, "r²SCAN-D4": 0.5, "ωB97M(2)": -0.2}, "spread_across_methods_in_powers_of_ten": 7.5, "in_ωB97M-V": {"set_by": "the products' parting", "ΔH_kJ_per_mol": 96, "log10_of_the_prefactor_of_exp(−ΔH/RT)_per_s": 17.9}}, "300 °C": {"log10_of_the_rate_per_s": {"ωB97M-V": 9.2, "PBE0-D3(BJ)": 7.1, "r²SCAN-D4": 3.6, "ωB97M(2)": 3.0}, "spread_across_methods_in_powers_of_ten": 6.2, "in_ωB97M-V": {"set_by": "the products' parting", "ΔH_kJ_per_mol": 95, "log10_of_the_prefactor_of_exp(−ΔH/RT)_per_s": 17.9}}, "400 °C": {"log10_of_the_rate_per_s": {"ωB97M-V": 10.5, "PBE0-D3(BJ)": 8.7, "r²SCAN-D4": 5.7, "ωB97M(2)": 5.2}, "spread_across_methods_in_powers_of_ten": 5.3, "in_ωB97M-V": {"set_by": "the products' parting", "ΔH_kJ_per_mol": 94, "log10_of_the_prefactor_of_exp(−ΔH/RT)_per_s": 17.8}}}, "species": [{"species": "Co(CO)2(NO)(OH2)", "name": "aquadicarbonyl(nitrosyl)cobalt", "formula": "C2H2CoNO4", "spin": "singlet", "⟨S²⟩_in_ωB97M-V": 1.069, "starts_relaxed": {"by the learned potential": 24, "by DFT, until clearly higher": 3}, "in_PBE0-D3(BJ)": {"bonds_to_the_centre": [{"ligand": "CO", "count": 2, "distances_Å": {"Co–C": 1.804}, "bond_order": 0.75, "relaxed_force_constant_N_per_m": 225, "ligand's_intrinsic_charge_e": -0.2}, {"ligand": "NO", "count": 1, "distances_Å": {"Co–N": 1.693}, "bond_order": 0.9, "relaxed_force_constant_N_per_m": 291, "ligand's_intrinsic_charge_e": -0.41}, {"ligand": "OH2", "count": 1, "distances_Å": {"Co–O": 2.172}, "bond_order": 0.14, "relaxed_force_constant_N_per_m": 58, "ligand's_intrinsic_charge_e": 0.08}], "angles_degrees": {"C–Co–C": [102], "C–Co–N": [120], "C–Co–O": [100], "N–Co–O": [111]}, "centre's_charge_e": {"intrinsic": 0.74, "Bader": 0.81}, "centre's_intrinsic_spin_population": 1.39, "dipole_moment_D": 4.26, "highest_filled_level_eV": -6.04, "orbital_gap_eV": 4.07, "zero_point_energy_kJ_per_mol": 126.5, "entropy_at_298_K_J_per_mol_K": 426, "strongest_harmonic_infrared_bands_[cm⁻¹,km/mol]": [[428, 192], [1851, 1006], [2098, 1210], [2155, 541], [3946, 112]], "atoms_Å": "Co 0.000 0.000 0.000; C 0.493 -0.676 -1.598; O 0.881 -1.159 -2.553; C -0.879 -1.384 0.751; O -1.337 -2.303 1.242; N 1.112 0.888 0.917; O 1.932 1.422 1.556; O -1.677 1.243 -0.600; H -2.114 1.602 0.175; H -1.366 2.000 -1.101"}}, {"species": "Co(CO)(NO)(OH2)", "name": "aqua(carbonyl)(nitrosyl)cobalt", "formula": "CH2CoNO3", "spin": "singlet", "⟨S²⟩_in_ωB97M-V": 1.291, "starts_relaxed": {"by the learned potential": 24, "by DFT, until clearly higher": 5}, "in_PBE0-D3(BJ)": {"bonds_to_the_centre": [{"ligand": "CO", "count": 1, "distances_Å": {"Co–C": 1.761}, "bond_order": 0.97, "relaxed_force_constant_N_per_m": 289, "ligand's_intrinsic_charge_e": -0.27}, {"ligand": "NO", "count": 1, "distances_Å": {"Co–N": 1.69}, "bond_order": 0.93, "relaxed_force_constant_N_per_m": 287, "ligand's_intrinsic_charge_e": -0.46}, {"ligand": "OH2", "count": 1, "distances_Å": {"Co–O": 2.049}, "bond_order": 0.18, "relaxed_force_constant_N_per_m": 79, "ligand's_intrinsic_charge_e": 0.09}], "angles_degrees": {"C–Co–N": [124], "C–Co–O": [108], "N–Co–O": [127]}, "centre's_charge_e": {"intrinsic": 0.64, "Bader": 0.77}, "centre's_intrinsic_spin_population": 1.58, "dipole_moment_D": 6.45, "highest_filled_level_eV": -5.49, "orbital_gap_eV": 3.94, "zero_point_energy_kJ_per_mol": 104.8, "entropy_at_298_K_J_per_mol_K": 382, "strongest_harmonic_infrared_bands_[cm⁻¹,km/mol]": [[260, 150], [1635, 82], [1833, 785], [2095, 930], [3952, 146]], "atoms_Å": "Co 0.000 0.000 0.000; C -1.431 0.733 -0.718; O -2.377 1.283 -1.057; N 0.524 0.302 1.579; O 0.760 0.637 2.681; O 0.989 -1.050 -1.455; H 0.844 -0.836 -2.378; H 1.922 -1.245 -1.344"}}, {"species": "CO", "name": "carbon monoxide", "formula": "CO", "smiles": "[C-]#[O+]", "spin": "singlet"}], "notes_on_the_results": {"doubts": ["Without the double hybrid the functionals' values of the reaction energy still span 62 kJ/mol, and no CCSD(T) decides between them.", "In ωB97M-V, Co(CO)2(NO)(OH2) is a mixture of spins (⟨S²⟩ is 1.07, against 0.00 for a pure singlet), and its energy isn't corrected for that.", "In ωB97M-V, Co(CO)(NO)(OH2) is a mixture of spins (⟨S²⟩ is 1.29, against 0.00 for a pure singlet), and its energy isn't corrected for that."]}, "run_times": ["search over shapes, conformers and spins, with the learned potential OrbMol-v2, 3 runs (2 to 10 atoms): 11 to 54 s each on 4 vCPUs (AMD EPYC, Intel Xeon).", "PBE0-D3(BJ) relaxations and vibrations, in the DFT code, 3 runs (2 to 10 atoms): 6 to 1,852 s each on 4 vCPUs (AMD EPYC).", "single points in four functionals, with PBE0's charges and bond orders, in the DFT code, 3 runs (2 to 10 atoms): 9 to 333 s each on 4 vCPUs (AMD EPYC).", "CCSD(T) in a triple-zeta basis, and MP2 in a quadruple-zeta one, in the DFT code, 2 runs (10 atoms): 379 to 387 s each on 16 vCPUs (AMD EPYC, Intel Xeon).", "CCSD(T) in a triple-zeta basis, and MP2 in a quadruple-zeta one, in the DFT code, 2 runs (8 atoms): 342 to 433 s each on 8 vCPUs (AMD EPYC, Intel Xeon).", "CCSD(T) in a triple-zeta basis, and MP2 in a quadruple-zeta one, in the DFT code (2 atoms): 3 s on 4 vCPUs (AMD EPYC).", "PBE0-D3(BJ) single points of the two unrelaxed fragments, in the DFT code (8 atoms): 68 s on 4 vCPUs (AMD EPYC)."]}